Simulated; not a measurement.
{"formula": "YNbNi2Sn2", "space_group": "Pmn2_1", "property": "Mössbauer parameters", "of": {"nucleus": "119Sn"}, "method": {"name": "r²SCAN", "program": "dft", "known_error": "In our tests its isomer shifts missed 27 measured ones by 0.12 mm/s on average, and its splittings were typically a quarter off, and too large for tin(II)."}, "notes": ["The parameters are for atoms at rest. Velocities are for the γ ray of 23.87 keV. The splitting has the sign of eQVzz, for the excited level's tabulated quadrupole moment Q of −132 mb (Stone, IAEA, INDC(NDS)-0833, 2021). A site's number counts its element's sites in the structure's order.", "The isomer shift is against CaSnO₃ or SnO₂, from the density at the nucleus by a straight line that is fitted to the measured shifts of 27 sites. How well it ranks similar crystals hasn't been tested.", "Spin–orbit coupling is left out, which can move the gradients at and beside Sn. In our tests it moved some heavy elements' by next to nothing, and Bi's in Bi₂Se₃ by over half.", "The remaining notes are on the crystal's structure and ground state.", "In an intermetallic compound, boride, carbide or silicide of a transition metal, the gap in r²SCAN can be too wide as well as too narrow."], "values": {"sites": {"Sn1": {"isomer_shift_mm_per_s": 1.62, "quadrupole_splitting_mm_per_s": -0.21, "Vzz_1e21_V_per_m2": 2.54, "asymmetry": 0.29, "Vzz_axis": "at 49° to its shortest bond (to Ni)"}, "Sn2": {"isomer_shift_mm_per_s": 1.53, "quadrupole_splitting_mm_per_s": 0.21, "Vzz_1e21_V_per_m2": -2.48, "asymmetry": 0.28, "Vzz_axis": "along b"}}, "mean_isomer_shift_mm_per_s": 1.57}, "structure": {"cell": {"a": 4.326, "b": 8.741, "c": 6.171}, "sites": [["Y", "2a", 0, 0.1214, 0], ["Nb", "2a", 0, 0.6235, 0.0119], ["Ni", "2a", 0, 0.3892, 0.2685], ["Ni", "2a", 0, 0.8504, 0.2356], ["Sn", "2a", 0, 0.1362, 0.4965], ["Sn", "2a", 0, 0.6192, 0.5179]], "relaxed_in": "r²SCAN", "starting_structure": "a calculated one from the Open Quantum Materials Database"}, "ground_state": {"method": "r²SCAN", "program": "dft", "energy_above_hull_meV_per_atom": 0, "magnetic_order": "none"}, "notes_on_the_results": {"notes": ["By Löwdin's projections, Sn1's valence shell holds 1.34 s and 3.19 p electrons, of which the p orbital along the axis of Vzz holds 1.07 electrons, and the two across it 1.06 each on average; Sn2's valence shell holds 1.35 s and 3.15 p electrons, of which the p orbital along the axis of Vzz holds 1.06 electrons, and the two across it 1.05 each on average. These counts move charge from anions to cations, so they compare only between sites with like neighbours, and to about 0.03 electron. In our tests an imbalance of under 0.2 electron followed the gradient poorly. In a few test crystals an s electron was worth about +3.6 mm/s of shift, and a p electron −0.4."]}, "run_times": {"this_property": ["r²SCAN single point with electric field gradients (12 atoms, 168 k-points): 50 s on 4 vCPUs (Intel Xeon).", "r²SCAN single point (12 atoms, 168 k-points): 59 s on 4 vCPUs (Intel Xeon).", "Together these used 7.3 vCPU-minutes."]}}